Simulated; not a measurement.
{"formula": "RaSrCaSeO6", "space_group": "F-43m", "property": "spin–orbit splittings at the band edges", "method": {"name": "r²SCAN with spin–orbit coupling", "program": "dft", "known_error": "In our tests on 11 semiconductors with no atom heavier than tellurium, r²SCAN's split-off energies were typically 5% under the measured ones (in Carrier and Wei, arXiv:cond-mat/0403409), while its gaps are usually too narrow, and its spin splittings have had only one test against measurement (Sakano et al., arXiv:1205.3005)."}, "notes": ["The bands, and so the gap, were made self-consistent with spin–orbit coupling, with no atom moved.", "The remaining notes are on the crystal's structure and ground state.", "Nearly all the compounds of Ra from which the hull is built are copies of like elements' compounds, so a missing competing phase is likelier than usual.", "The gap in r²SCAN is typically 20 to 30% too narrow, by our tests."], "structure": {"cell": {"a": 8.181}, "sites": [["Ra", "4a", 0, 0, 0], ["Sr", "4b", 0.5, 0.5, 0.5], ["Ca", "4c", 0.25, 0.25, 0.25], ["Se", "4d", 0.75, 0.75, 0.75], ["O", "24g", 0.5282, 0.25, 0.25]], "relaxed_in": "r²SCAN", "starting_structure": "a guess, made by putting other elements into another crystal's structure, with its cell estimated from like compounds, by learned potentials and a fit to DFT's volumes"}, "values": {"r²SCAN_gap_without_the_coupling_eV": 3.07, "r²SCAN_gap_with_the_coupling_eV": 3.07, "valence_top_at": "Γ", "conduction_bottom_at": "Γ", "valence_split_off_energy_eV": 0.018, "valence_spin_splitting_meV": 0, "conduction_spin_splitting_meV": 0, "conduction_spin_splitting_coefficient_α_eV_Å": "under 0.05"}, "ground_state": {"method": "r²SCAN", "program": "dft", "energy_above_hull_meV_per_atom": 35, "magnetic_order": "none"}, "notes_on_the_results": {"notes": ["Without the coupling, the valence edge at Γ is a threefold level. With it, the edge there is fourfold, counting spins, and a twofold level lies 18 meV lower, which is the split-off energy.", "Without the coupling, the conduction edge isn't a threefold level that lies clear of the other bands, so it gets no split-off energy.", "Spins at the valence edge: the band's two branches lie within 1 meV of each other. At Γ the level is fourfold, or nearly, so no one linear coefficient describes it.", "Spins at the conduction edge: the band's two branches lie within 1 meV of each other. Near Γ they have no splitting that is linear in k, or one with a coefficient under 0.05 eV Å."]}, "run_times": {"this_property": ["r²SCAN+SOC single point with band energies (10 atoms, 4×4×4 k-mesh, with a search for the band edges over many further k-points): 37 s on 16 vCPUs (Intel Xeon)."]}}